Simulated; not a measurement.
{"material": "amorphous SiO₂/largely crystalline HfO₂ with an oxide layer of 75% Zr and 25% Ti", "family": "dipole layers between amorphous silica and largely crystalline hafnia", "design": {"dopant": "Zr", "codopant": "Ti", "share": 25}, "added_cations_1e14_per_cm2": {"Ti": 1.81, "Zr": 5.44}, "method": "Learned potentials made this structure. NEP89 quenched the two films, and PET-MAD relaxed them, and then, with every mass set to 25 u, melted the middle of the stack at 5000 K, held it at 3200 K for 4.5 ps, cooled it to 1400 K in 9 ps and then to 100 K, and relaxed it. r²SCAN at 500 eV (PAW, Γ point, dipole correction) then relaxed it for up to 12 steps, towards 0.12 eV/Å. Atoms tagged 0 stayed where the potentials put them, and those tagged 2 moved as one body. The undoped stacks' and crystalline oxides' values were calculated beforehand in the DFT code, with the same PAW files. A threshold shift is the vacuum step of a blank, which is the same stack with a layer of HfO₂, less this stack's.", "check_against_measurements": "This method missed its check: for six elements, differences between mean shifts were 0.32 V off, where 0.25 was allowed and predicting no change gives 0.44. That supports a large change's direction, and not its size. The other quantities are unchecked. Measured with Ti alone, in other stacks: about +0.25 V for 1 nm of its oxide (Maeng et al., Applied Physics Letters 96, 082905, 2010). No measured shift was compared for Zr.", "limits": "There is no silicon channel, gate metal or fixed charge, and the layer was put at the interface by hand. The potentials have no explicit long-range electrostatics. PET-MAD's energies favour large dipoles more than r²SCAN's do, so it probably exaggerates differences between layers. The slab's free faces can set its gap. The melt's height is fixed by an assumed volume for each oxide, which the added thickness mostly repeats.", "note": "This is one small glass. Its step scatters from glass to glass by 0.6 to 1.2 V, depending on the layer, so only the mean of many is a prediction. A state's shares are as the DFT code divides it among the atoms, and another division would give other shares.", "zero_of_the_shifts": "The blank only adds HfO₂ to HfO₂, which should shift nothing, yet its vacuum step lies 0.26 ± 0.05 V from that of the stack with no layer, for an unknown cause. So the zero of these shifts is unsure by about that much, and those from the blank were mostly more negative than the measured ones. This layer's mean shift is negative from the blank and positive from the stack with no layer, so the calculation doesn't show which way it moves a threshold.", "threshold_shift_of_all_cells_V": {"mean": -0.047, "standard_error": 0.061, "cells": 127, "mean_from_the_stack_with_no_layer": 0.218}, "r2SCAN": {"vacuum_step_hafnia_less_silica_eV": -0.75, "slab_gap_eV": 3.394, "highest_filled_state_shares": {"O": 0.95, "Si": 0.0, "Hf": 0.05, "Ti": 0.0, "Zr": 0.0}, "lowest_empty_state_shares": {"O": 0.2, "Si": 0.0, "Hf": 0.02, "Ti": 0.72, "Zr": 0.05}, "threshold_shift_V": -0.479, "largest_force_left_eV_per_angstrom": 0.095, "dopants": {"Ti": {"effective_coordination_number": 4.03, "oxygen_bond_angstrom": 1.834, "share_of_its_oxygens_on_Si": 0.0, "share_of_its_oxygens_on_Hf": 0.57}, "Zr": {"effective_coordination_number": 4.48, "oxygen_bond_angstrom": 2.011, "share_of_its_oxygens_on_Si": 0.31, "share_of_its_oxygens_on_Hf": 0.58}}, "Si_O_Si_bridges": 44, "oxygens_on_one_Si": 8, "O_O_bonds": 0}, "structure_from_the_learned_potentials": {"cell_angstrom": [10.5, 10.5, 29.0], "elements": "O Si O O Si Si O O O O O Si O Si O Si O O Si O O O O Si Si O Si O Si O Si O O O Si Si O O Si O O O Si O Si O Si Si Si O O O Si Si O O O Si O O O O O O O Si O O O O O O O O O Hf Hf O O O O O O O O Hf O O O O O O O Hf O O O O O O Hf Hf O O O O Hf O Hf Hf O O O Hf Hf O O O O Hf O O O Hf O Hf O O O Hf Hf Hf O Hf O Hf O Hf Hf Hf Hf O O Hf Ti O O Zr O O O O O Ti Zr O O O Zr O O Zr Zr O Zr O O O", "tags": "100000110010011000101101101111001010101110010001001100001110001000001010212211122222122112221212211112211111122111121221112122222222221111221111111111111111111111111111", "positions_angstrom": [[8.969, 9.448, 9.607], [5.124, 1.172, 6.132], [5.323, 3.706, 8.47], [8.865, 1.651, 5.835], [7.66, 2.62, 6.354], [10.136, 1.412, 6.805], [2.046, 5.923, 16.179], [3.323, 0.153, 10.561], [8.237, 4.099, 6.101], [4.528, 6.225, 8.476], [3.134, 9.617, 13.646], [8.641, 9.618, 7.962], [7.549, 8.554, 5.11], [6.474, 0.914, 11.608], [3.125, 2.833, 11.893], [0.167, 6.698, 8.496], [8.772, 8.165, 7.26], [3.753, 8.69, 8.937], [2.666, 9.88, 9.305], [9.89, 0.076, 7.683], [9.688, 3.886, 10.094], [7.968, 7.724, 16.171], [0.75, 8.021, 7.7], [9.351, 6.943, 11.478], [10.221, 10.281, 10.343], [2.434, 0.303, 7.996], [6.57, 8.312, 11.016], [7.781, 7.308, 11.335], [2.355, 3.694, 10.794], [3.374, 4.518, 9.903], [5.025, 7.752, 8.521], [9.002, 6.321, 5.292], [6.237, 1.771, 10.223], [10.246, 2.674, 7.834], [0.04, 1.353, 13.027], [6.013, 2.256, 8.667], [10.4, 0.077, 11.982], [3.163, 4.462, 7.073], [10.45, 2.648, 9.406], [1.289, 4.701, 11.488], [7.255, 1.613, 15.493], [3.552, 1.296, 5.752], [1.809, 5.321, 6.77], [0.172, 9.172, 15.212], [9.44, 5.14, 6.32], [1.423, 5.681, 8.323], [2.34, 0.419, 6.386], [10.243, 4.204, 11.587], [8.935, 7.883, 5.651], [7.305, 10.165, 7.237], [1.137, 9.606, 9.885], [10.245, 2.798, 12.376], [4.047, 4.688, 8.465], [1.264, 8.144, 6.151], [5.156, 1.198, 7.77], [0.493, 4.634, 6.05], [6.274, 8.072, 9.454], [7.945, 0.917, 14.164], [9.83, 1.287, 9.942], [9.471, 5.82, 7.797], [0.996, 1.225, 5.98], [10.416, 8.448, 5.247], [9.39, 5.432, 12.147], [2.024, 6.709, 5.904], [6.22, 2.295, 5.642], [6.49, 9.203, 6.189], [7.465, 2.416, 7.958], [5.609, 8.139, 7.045], [10.204, 6.954, 10.056], [2.268, 9.375, 5.863], [1.52, 2.686, 9.814], [5.518, 10.246, 5.454], [4.452, 5.033, 23.84], [3.358, 8.66, 19.74], [6.936, 10.282, 22.072], [8.411, 3.282, 23.459], [9.501, 6.753, 19.758], [8.674, 9.947, 17.733], [1.362, 4.006, 14.371], [1.686, 3.279, 22.073], [4.454, 8.531, 23.836], [6.933, 3.283, 22.076], [9.659, 3.29, 21.872], [4.454, 1.532, 23.837], [8.422, 8.581, 19.806], [5.821, 5.033, 22.367], [4.412, 10.284, 21.879], [5.26, 7.859, 11.854], [5.622, 1.58, 20.305], [1.686, 6.779, 22.075], [2.012, 1.527, 23.887], [9.706, 1.534, 23.825], [4.771, 7.322, 14.904], [0.573, 5.029, 22.358], [8.026, 6.523, 18.386], [7.266, 8.533, 23.888], [2.011, 5.026, 23.888], [3.284, 0.844, 18.799], [0.346, 6.955, 18.187], [2.016, 1.039, 16.193], [8.644, 5.768, 16.581], [0.576, 8.528, 22.356], [4.408, 6.784, 21.881], [8.205, 4.373, 19.81], [8.158, 1.718, 19.575], [0.828, 10.104, 18.272], [6.544, 3.327, 19.745], [5.549, 5.081, 20.153], [7.922, 1.261, 17.557], [0.576, 1.528, 22.355], [7.267, 1.531, 23.886], [1.572, 1.268, 13.658], [7.782, 9.812, 14.184], [4.752, 10.37, 19.651], [1.589, 1.595, 18.185], [2.012, 8.53, 23.887], [9.946, 4.57, 17.595], [6.935, 6.782, 22.077], [1.689, 10.279, 22.07], [4.6, 6.91, 19.774], [2.147, 3.365, 16.914], [2.258, 6.731, 13.469], [9.705, 5.034, 23.832], [9.813, 3.195, 19.597], [9.706, 8.53, 23.828], [8.412, 6.78, 23.46], [4.406, 3.287, 21.882], [9.659, 6.783, 21.871], [7.264, 5.032, 23.89], [3.157, 3.278, 23.466], [8.412, 10.28, 23.457], [5.824, 1.531, 22.365], [9.662, 10.282, 21.871], [3.159, 10.278, 23.463], [0.4, 8.484, 20.228], [1.766, 8.376, 18.611], [0.334, 1.388, 20.216], [4.002, 6.685, 16.614], [3.158, 6.778, 23.466], [5.824, 8.532, 22.365], [7.23, 8.478, 18.133], [6.184, 10.309, 18.169], [0.27, 5.18, 20.169], [1.356, 5.011, 18.073], [1.186, 5.766, 14.591], [9.844, 7.905, 12.667], [1.393, 3.336, 19.179], [5.812, 3.438, 15.952], [6.864, 9.886, 11.252], [5.182, 0.891, 12.568], [5.817, 8.494, 20.201], [5.384, 7.386, 17.902], [4.128, 2.675, 14.907], [2.371, 2.708, 15.244], [9.086, 8.324, 14.52], [7.367, 4.617, 15.662], [4.709, 4.866, 16.632], [9.942, 6.311, 15.05], [1.968, 9.789, 15.35], [7.567, 1.521, 12.671], [2.736, 8.547, 16.728], [3.285, 0.929, 12.337], [3.914, 7.795, 13.278], [9.548, 1.22, 14.291], [9.712, 10.227, 19.631], [2.97, 6.344, 18.598], [9.855, 1.911, 17.796], [6.407, 2.797, 17.782]]}, "structure_after_r2SCAN": {"cell_angstrom": [10.5, 10.5, 29.0], "elements": "O Si O O Si Si O O O O O Si O Si O Si O O Si O O O O Si Si O Si O Si O Si O O O Si Si O O Si O O O Si O Si O Si Si Si O O O Si Si O O O Si O O O O O O O Si O O O O O O O O O Hf Hf O O O O O O O O Hf O O O O O O O Hf O O O O O O Hf Hf O O O O Hf O Hf Hf O O O Hf Hf O O O O Hf O O O Hf O Hf O O O Hf Hf Hf O Hf O Hf O Hf Hf Hf Hf O O Hf Ti O O Zr O O O O O Ti Zr O O O Zr O O Zr Zr O Zr O O O", "tags": "100000110010011000101101101111001010101110010001001100001110001000001010212211122222122112221212211112211111122111121221112122222222221111221111111111111111111111111111", "positions_angstrom": [[8.971, 9.433, 9.596], [5.124, 1.172, 6.132], [5.323, 3.706, 8.47], [8.865, 1.651, 5.835], [7.66, 2.62, 6.354], [10.136, 1.412, 6.805], [2.034, 5.851, 16.1], [3.316, 0.148, 10.572], [8.237, 4.099, 6.101], [4.528, 6.225, 8.476], [3.156, 9.578, 13.639], [8.641, 9.618, 7.962], [7.549, 8.554, 5.11], [6.499, 0.87, 11.581], [3.177, 2.805, 11.857], [0.167, 6.698, 8.496], [8.772, 8.165, 7.26], [3.753, 8.69, 8.937], [2.669, 9.88, 9.308], [9.89, 0.076, 7.683], [9.701, 3.872, 10.075], [7.991, 7.655, 16.092], [0.75, 8.021, 7.7], [9.348, 6.914, 11.453], [10.226, 10.258, 10.331], [2.434, 0.303, 7.996], [6.579, 8.281, 10.984], [7.775, 7.263, 11.313], [2.369, 3.658, 10.782], [3.366, 4.516, 9.894], [5.025, 7.752, 8.521], [9.002, 6.321, 5.292], [6.235, 1.745, 10.21], [10.246, 2.674, 7.834], [0.039, 1.323, 12.99], [6.013, 2.256, 8.667], [10.384, 0.046, 11.961], [3.163, 4.462, 7.073], [10.462, 2.628, 9.403], [1.292, 4.654, 11.475], [7.265, 1.547, 15.429], [3.552, 1.296, 5.752], [1.809, 5.321, 6.77], [0.17, 9.129, 15.149], [9.44, 5.14, 6.32], [1.423, 5.681, 8.323], [2.34, 0.419, 6.386], [10.241, 4.175, 11.575], [8.935, 7.883, 5.651], [7.305, 10.165, 7.237], [1.142, 9.582, 9.872], [10.214, 2.767, 12.351], [4.047, 4.688, 8.465], [1.264, 8.144, 6.151], [5.156, 1.198, 7.77], [0.493, 4.634, 6.05], [6.302, 8.059, 9.418], [7.968, 0.866, 14.108], [9.843, 1.266, 9.929], [9.471, 5.82, 7.797], [0.996, 1.225, 5.98], [10.416, 8.448, 5.247], [9.389, 5.408, 12.12], [2.024, 6.709, 5.904], [6.22, 2.295, 5.642], [6.49, 9.203, 6.189], [7.465, 2.416, 7.958], [5.609, 8.139, 7.045], [10.207, 6.947, 10.043], [2.268, 9.375, 5.863], [1.535, 2.658, 9.796], [5.518, 10.246, 5.454], [4.54, 4.925, 23.706], [3.426, 8.562, 19.597], [7.024, 10.174, 21.939], [8.499, 3.175, 23.326], [9.354, 6.396, 19.645], [8.687, 9.87, 17.731], [1.404, 3.97, 14.253], [1.774, 3.171, 21.94], [4.542, 8.423, 23.703], [7.022, 3.176, 21.943], [9.747, 3.183, 21.738], [4.542, 1.424, 23.703], [8.537, 8.332, 19.68], [5.91, 4.925, 22.233], [4.5, 10.176, 21.746], [5.245, 7.832, 11.774], [5.694, 1.502, 20.16], [1.775, 6.671, 21.942], [2.1, 1.419, 23.753], [9.794, 1.427, 23.692], [4.776, 7.223, 14.771], [0.661, 4.922, 22.225], [7.894, 6.362, 18.219], [7.354, 8.426, 23.754], [2.099, 4.919, 23.755], [3.311, 0.77, 18.692], [0.292, 6.826, 18.139], [2.088, 0.961, 16.085], [8.628, 5.681, 16.461], [0.664, 8.42, 22.223], [4.496, 6.677, 21.748], [8.317, 4.438, 19.828], [8.175, 1.808, 19.448], [0.898, 9.949, 18.081], [6.62, 3.264, 19.644], [5.62, 5.009, 20.023], [7.967, 1.196, 17.485], [0.665, 1.421, 22.222], [7.355, 1.424, 23.753], [1.571, 1.261, 13.584], [7.797, 9.767, 14.123], [4.777, 10.298, 19.529], [1.596, 1.481, 18.059], [2.1, 8.423, 23.754], [9.893, 4.491, 17.571], [7.024, 6.674, 21.944], [1.777, 10.172, 21.937], [4.64, 6.816, 19.641], [2.118, 3.296, 16.798], [2.21, 6.733, 13.398], [9.793, 4.927, 23.699], [9.872, 3.112, 19.503], [9.795, 8.423, 23.694], [8.5, 6.673, 23.327], [4.495, 3.18, 21.748], [9.747, 6.676, 21.738], [7.353, 4.924, 23.756], [3.245, 3.17, 23.332], [8.501, 10.173, 23.324], [5.912, 1.424, 22.232], [9.75, 10.175, 21.738], [3.247, 10.171, 23.329], [0.55, 8.446, 20.138], [1.793, 8.204, 18.526], [0.368, 1.252, 20.055], [4.013, 6.587, 16.481], [3.246, 6.67, 23.332], [5.913, 8.425, 22.231], [7.243, 8.377, 18.086], [6.199, 10.223, 18.052], [0.376, 5.061, 20.06], [1.355, 4.926, 17.985], [1.183, 5.716, 14.514], [9.863, 7.889, 12.608], [1.414, 3.22, 19.056], [5.829, 3.349, 15.835], [6.893, 9.848, 11.217], [5.229, 0.815, 12.566], [5.907, 8.384, 20.039], [5.378, 7.296, 17.761], [4.126, 2.569, 14.78], [2.374, 2.648, 15.141], [9.096, 8.269, 14.469], [7.354, 4.55, 15.509], [4.68, 4.752, 16.484], [9.939, 6.24, 14.959], [1.987, 9.683, 15.338], [7.605, 1.488, 12.619], [2.77, 8.404, 16.632], [3.328, 0.91, 12.361], [3.886, 7.754, 13.187], [9.564, 1.182, 14.264], [9.846, 10.0, 19.521], [2.974, 6.232, 18.508], [9.894, 1.805, 17.651], [6.466, 2.787, 17.675]]}, "run_times": ["melt and quench of 2 cells with the learned potential PET-MAD, 64 runs (168 atoms): 2,771 to 4,837 s each on 4 vCPUs (AMD EPYC, Intel Xeon).", "r²SCAN relaxation, 128 runs (168 atoms): 106 to 725 s each on 16 vCPUs (AMD EPYC, Intel Xeon).", "HSE06 single point, 4 runs (168 atoms): 511 to 561 s each on 16 vCPUs (AMD EPYC)."]}